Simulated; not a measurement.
{"formula": "BaGe2", "space_group": "P-3m1", "property": "electric field gradients and quadrupole couplings", "method": {"name": "r²SCAN", "program": "dft", "known_error": "In our tests on 74 crystals, 83 quadrupole couplings of various elements lay typically 10% from the measured ones, and within 25% four times in five, though small ones can be far off."}, "notes": ["The gradients are for atoms at rest. Vzz is the tensor's principal value of largest size. A coupling is the size of eQVzz/h, for the isotope's tabulated quadrupole moment Q (Stone, IAEA, INDC(NDS)-0833, 2021)."], "caution": "Some of these results are doubtful; see the notes after them.", "values": {"sites": {"Ba": {"Vzz_1e21_V_per_m2": 0.69, "asymmetry": 0.0, "Vzz_axis": "along c", "isotope": "137Ba", "quadrupole_coupling_size_MHz": 3.92, "highest_NQR_line_MHz": 1.96}, "Ge": {"Vzz_1e21_V_per_m2": -7.24, "asymmetry": 0.0, "isotope": "73Ge", "quadrupole_coupling_size_MHz": 34.3, "highest_NQR_line_MHz": 5.72}}}, "structure": {"cell": {"a": 4.245, "c": 5.369}, "sites": [["Ba", "1a", 0, 0, 0], ["Ge", "2d", "1/3", "2/3", 0.4136]], "relaxed_in": "r²SCAN", "starting_structure": "a calculated one from the Alexandria database"}, "ground_state": {"method": "r²SCAN", "program": "dft", "energy_above_hull_meV_per_atom": 26, "magnetic_order": "none"}, "notes_on_the_results": {"notes": ["At Ge, a coarser mesh of k-points may change the gradient by up to a quarter, or by 0.04 × 10²¹ V/m² where it is small.", "The remaining notes are on the crystal's structure and ground state.", "The crystal lies 26 meV per atom above another structure of this formula, one from the Materials Project in space group Pnma."]}, "run_times": {"this_property": ["r²SCAN single point with electric field gradients (3 atoms, 13,122 k-points): 17 s on 16 vCPUs (Intel Xeon).", "r²SCAN single point with electric field gradients (3 atoms, 5,445 k-points): 25 s on 4 vCPUs (Intel Xeon).", "Together these used 6.2 vCPU-minutes."]}}